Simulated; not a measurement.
{"formula": "FePd3Pt4", "space_group": "C2/m", "property": "magnetocrystalline anisotropy and orbital moments", "method": {"name": "r²SCAN with spin–orbit coupling, in the projected form, by second variation, summed by tetrahedra", "program": "dft", "known_error": "On 20 ferromagnetic metals in our tests, given their measured structures and orders, it had the measured easy direction for 16 and the anisotropy constant within a factor of two for 10, but another order can reverse its sign. r²SCAN has no unique form for spins that can tilt. On 60 random magnets with small cells, in the DFT code but with smearing, older PAW data and coarser k-meshes, the spin–orbit part in its multicollinear form, which we trust less, differed from the projected form's by a median of 21%, and had the other sign for 6. In the projected form, second variation came within 10% of self-consistent runs for 56 of the 58 of those that had both."}, "notes": ["The anisotropy field is 2K/M, the magnetic hardness is √(K/μ₀M²), and the bound on the energy product is for a coercivity as large as that field.", "With so heavy an element, second variation can be a third off a self-consistent result.", "The anisotropy is for 0 K, and includes the dipolar energy. We haven't tested the orbital moments against measurements.", "An element's sites are numbered as they come in the structure.", "The remaining notes are on the crystal's structure and ground state.", "r²SCAN puts the magnetic metals Cr, Fe and Co too low in energy beside many of their compounds, so one that has been made can seem unstable, most of all where that element is among its competing phases.", "r²SCAN can give a metal moments that are too large, or that the real one lacks, and can choose the wrong order."], "caution": "The crystal's structure or ground state is in some doubt; see the notes after the results.", "values": {"anisotropy_constant_MJ_per_m3": 2.47, "anisotropy_energy_meV_per_magnetic_atom": 1.8, "easy_axis": "[1 0 0.87]", "hard_axis": "b", "direction_is_clear_of_the_k_point_error": true, "anisotropy_field_T": 11, "magnetic_hardness_parameter": 3.01, "bound_on_the_energy_product_kJ_per_m3": 68, "spin_magnetisation_T": 0.58, "orbital_moments_μB": {"spins along [1 0 0.87]": {"Fe": 0.067, "Pd1": 0.023, "Pd2": 0.038, "Pt1": 0.075, "Pt2": 0.069}, "spins along [−0.04 0 1]": {"Fe": 0.065, "Pd1": -0.013, "Pd2": 0.008, "Pt1": 0.11, "Pt2": 0.103}}}, "structure": {"cell": {"a": 18.11, "b": 2.761, "c": 4.776, "beta": 95.12}, "sites": [["Fe", "2a", 0, 0, 0], ["Pd", "2d", 0, 0.5, 0.5], ["Pd", "4i", 0.2508, 0, 0.7512], ["Pt", "4i", 0.1226, 0, 0.3725], ["Pt", "4i", 0.3799, 0, 0.1231]], "relaxed_in": "r²SCAN", "starting_structure": "a calculated one from the Alexandria database"}, "ground_state": {"method": "r²SCAN", "program": "dft", "energy_above_hull_meV_per_atom": 27, "magnetic_order": "ferromagnetic"}, "notes_on_the_results": {"notes": ["Spin–orbit coupling is added to the collinear state by second variation. In r²SCAN the spin moments within atomic spheres are Fe 3.49, Pd1 0.43, Pd2 0.37, Pt1 0.36, Pt2 0.38 μB. The magnetic atoms are taken to be those of Fe.", "The easiest direction is [1 0 0.87]. Spins along [−0.04 0 1] cost 1.83 meV per magnetic atom more, and along b, the hardest, 4.54. The barrier between the first two is K = 2.47 MJ/m³, to within about 0.21 from the k-points and how they are summed.", "In meV per magnetic atom, the energy along [−0.04 0 1] less that along [1 0 0.87] is made of +2.17 from spin–orbit coupling in second variation with smearing, −0.31 from removing the smearing and −0.03 from the dipolar fields between the atoms (without a sample's shape). Half the change in each element's spin–orbit energy is Fe −0.60, Pd −0.10, Pt +2.58. That splits what two elements cause together equally between them, and would add up to the first part if second order were exact.", "Orbital moments are means over a site's atoms, projected on orthogonalised (Löwdin) atomic orbitals, in second variation, and positive where parallel to the atom's spin.", "The dipolar part is summed over the spin density of the run without spin–orbit coupling. It leaves out each atom's field on itself, taking an atom to be all the points that lie nearest to it.", "In its projected form, r²SCAN sees the spin density only along the direction that is being tested, so a tilt of the spins away from that direction has no exchange field.", "The finest k-mesh has 10,935 points. The directions' energies are summed on it by tetrahedra, which have no smearing but converge more slowly with the k-mesh. The density, the spin and orbital moments and the elements' shares have a Gaussian smearing of 0.1 eV. The PAW data and the cutoff, of 627 eV, are the defaults of the DFT code.", "The remaining notes are on the crystal's structure and ground state.", "Another structure of this formula, one from Alexandria in space group I4/mmm, lies 24 meV per atom below the crystal."]}, "run_times": {"this_property": ["r²SCAN single point (8 atoms, 405 k-points, spin-polarised): 27 s on 8 vCPUs (Intel Xeon).", "NumPy and SciPy, dipolar sum over the spin density: 2 s on 8 vCPUs (Intel Xeon).", "r²SCAN single point with force-theorem magnetic anisotropy, continued from the converged state, 2 runs (8 atoms, 405 k-points, spin-polarised): 6.7 min (3,240-point k-mesh for the non-self-consistent bands) and 20 min (10,935-point k-mesh for the non-self-consistent bands) on 8 vCPUs (Intel Xeon).", "Together these used 3.6 vCPU-hours."]}}